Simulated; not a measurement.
{"formula": "BaCaGeS4", "space_group": "P2_1/m", "property": "shifts of the vibrations at Γ with pressure", "method": {"name": "harmonic modes at Γ, from force constants by displacements in r²SCAN+rVV10, in cells with 2% less and more volume, with the shape and atoms relaxed", "program": "The DFT code, with our own scripts for the modes and their slopes", "known_error": "In our tests on 14 insulators without moments, half of 62 measured slopes, all under 10 cm⁻¹ per GPa, were met within 0.4, and nine in ten within 1.1."}, "notes": ["A Grüneisen parameter is −d ln ν/d ln V, and a slope is that times the frequency over the bulk modulus, both at zero pressure and 0 K.", "A line whose frequency is imaginary or zero is given no shift.", "Under 50 cm⁻¹ neither a Grüneisen parameter nor a slope counts as a value, since a small error in the forces can change them much.", "In our tests, two codes' Grüneisen parameters differed by up to 0.15 for lines above 170 cm⁻¹, and mostly by up to 0.4 for those from 90 to 150, and none under 90 was compared. For a line near 90 cm⁻¹ that pressure softens fast, they were −5.9 and −4.4.", "Polar modes are taken at their transverse frequencies.", "The cell's angles change too, so the axes' changes needn't add up to the volume's.", "A negative frequency is an imaginary one.", "The remaining notes are on the crystal's structure and ground state.", "The gap in r²SCAN+rVV10 is typically 20 to 30% too narrow, by our tests."], "caution": "Some of these results are doubtful; see the notes after them.", "structure": {"cell": {"a": 6.6, "b": 6.697, "c": 8.36, "beta": 107.79}, "sites": [["Ba", "2e", 0.2382, 0.25, 0.4342], ["Ca", "2e", 0.27, 0.25, 0.9452], ["Ge", "2e", 0.7217, 0.25, 0.8179], ["S", "2e", 0.9109, 0.25, 0.64], ["S", "2e", 0.9233, 0.25, 0.0789], ["S", "4f", 0.5004, 0.0051, 0.2319]], "relaxed_in": "r²SCAN+rVV10", "starting_structure": "a calculated one, made by putting other elements into a structure from the Materials Project or the Crystallography Open Database and relaxing it with the learned potential PET-OMat"}, "values": {"highest_mode_slope_cm-1_per_GPa": null, "highest_mode_gruneisen_parameter": null, "least_gruneisen_parameter_of_modes_from_50_cm-1": null, "modes": [{"frequency_cm-1": -66, "symmetry": "Au", "allowed_in": "infrared", "gruneisen_parameter": null, "slope_cm-1_per_GPa": null, "kinetic_energy_and_motion": "S 72%, Ca 25%"}, {"frequency_cm-1": 46, "symmetry": "Bg", "allowed_in": "Raman", "gruneisen_parameter": null, "slope_cm-1_per_GPa": null, "kinetic_energy_and_motion": "Ca 38%, Ba 34%, S 28%"}, {"frequency_cm-1": 65, "symmetry": "Ag", "allowed_in": "Raman", "gruneisen_parameter": null, "slope_cm-1_per_GPa": null, "kinetic_energy_and_motion": "Ba 80%"}, {"frequency_cm-1": 70, "symmetry": "Au", "allowed_in": "infrared", "gruneisen_parameter": null, "slope_cm-1_per_GPa": null, "kinetic_energy_and_motion": "Ba 58%, Ca 21%"}, {"frequency_cm-1": 78, "symmetry": "Bg", "allowed_in": "Raman", "gruneisen_parameter": null, "slope_cm-1_per_GPa": null, "kinetic_energy_and_motion": "Ba 40%, Ge 25%, S 20%"}, {"frequency_cm-1": 82, "symmetry": "Bu", "allowed_in": "infrared", "gruneisen_parameter": null, "slope_cm-1_per_GPa": null, "kinetic_energy_and_motion": "Ba 60%, S 18%"}, {"frequency_cm-1": 85, "symmetry": "Ag", "allowed_in": "Raman", "gruneisen_parameter": null, "slope_cm-1_per_GPa": null, "kinetic_energy_and_motion": "Ba 83%"}, {"frequency_cm-1": 93, "symmetry": "Bg", "allowed_in": "Raman", "gruneisen_parameter": null, "slope_cm-1_per_GPa": null, "kinetic_energy_and_motion": "S 43%, Ge 28%, Ba 24%; shifts GeS₄ groups"}, {"frequency_cm-1": 96, "symmetry": "Ag", "allowed_in": "Raman", "gruneisen_parameter": null, "slope_cm-1_per_GPa": null, "kinetic_energy_and_motion": "Ge 40%, S 37%, Ca 18%; shifts GeS₄ groups"}, {"frequency_cm-1": 113, "symmetry": "Au", "allowed_in": "infrared", "gruneisen_parameter": null, "slope_cm-1_per_GPa": null, "kinetic_energy_and_motion": "S 79%, Ca 18%; turns GeS₄ groups"}, {"frequency_cm-1": 119, "symmetry": "Bg", "allowed_in": "Raman", "gruneisen_parameter": null, "slope_cm-1_per_GPa": null, "kinetic_energy_and_motion": "S 79%, Ca 18%"}, {"frequency_cm-1": 123, "symmetry": "Bu", "allowed_in": "infrared", "gruneisen_parameter": null, "slope_cm-1_per_GPa": null, "kinetic_energy_and_motion": "Ba 45%, S 44%"}, {"frequency_cm-1": 123, "symmetry": "Ag", "allowed_in": "Raman", "gruneisen_parameter": null, "slope_cm-1_per_GPa": null, "kinetic_energy_and_motion": "S 64%, Ca 28%"}, {"frequency_cm-1": 131, "symmetry": "Ag", "allowed_in": "Raman", "gruneisen_parameter": null, "slope_cm-1_per_GPa": null, "kinetic_energy_and_motion": "Ge 44%, S 34%, Ba 19%; shifts GeS₄ groups"}, {"frequency_cm-1": 146, "symmetry": "Bu", "allowed_in": "infrared", "gruneisen_parameter": null, "slope_cm-1_per_GPa": null, "kinetic_energy_and_motion": "S 74%; turns GeS₄ groups"}, {"frequency_cm-1": 147, "symmetry": "Au", "allowed_in": "infrared", "gruneisen_parameter": null, "slope_cm-1_per_GPa": null, "kinetic_energy_and_motion": "S 51%, Ge 28%, Ca 19%"}, {"frequency_cm-1": 150, "symmetry": "Bg", "allowed_in": "Raman", "gruneisen_parameter": null, "slope_cm-1_per_GPa": null, "kinetic_energy_and_motion": "S 87%; turns GeS₄ groups"}, {"frequency_cm-1": 164, "symmetry": "Bu", "allowed_in": "infrared", "gruneisen_parameter": null, "slope_cm-1_per_GPa": null, "kinetic_energy_and_motion": "Ca 51%, Ge 27%, S 18%"}, {"frequency_cm-1": 168, "symmetry": "Ag", "allowed_in": "Raman", "gruneisen_parameter": null, "slope_cm-1_per_GPa": null, "kinetic_energy_and_motion": "Ca 51%, S 45%"}, {"frequency_cm-1": 168, "symmetry": "Au", "allowed_in": "infrared", "gruneisen_parameter": null, "slope_cm-1_per_GPa": null, "kinetic_energy_and_motion": "S 99%; bends GeS₄ groups"}, {"frequency_cm-1": 188, "symmetry": "Bu", "allowed_in": "infrared", "gruneisen_parameter": null, "slope_cm-1_per_GPa": null, "kinetic_energy_and_motion": "Ca 48%, S 32%, Ge 19%"}, {"frequency_cm-1": 189, "symmetry": "Au", "allowed_in": "infrared", "gruneisen_parameter": null, "slope_cm-1_per_GPa": null, "kinetic_energy_and_motion": "S 85%; bends GeS₄ groups"}, {"frequency_cm-1": 190, "symmetry": "Ag", "allowed_in": "Raman", "gruneisen_parameter": null, "slope_cm-1_per_GPa": null, "kinetic_energy_and_motion": "S 47%, Ca 41%"}, {"frequency_cm-1": 196, "symmetry": "Bg", "allowed_in": "Raman", "gruneisen_parameter": null, "slope_cm-1_per_GPa": null, "kinetic_energy_and_motion": "S 92%; bends GeS₄ groups"}, {"frequency_cm-1": 201, "symmetry": "Bg", "allowed_in": "Raman", "gruneisen_parameter": null, "slope_cm-1_per_GPa": null, "kinetic_energy_and_motion": "S 84%; bends GeS₄ groups"}, {"frequency_cm-1": 209, "symmetry": "Bu", "allowed_in": "infrared", "gruneisen_parameter": null, "slope_cm-1_per_GPa": null, "kinetic_energy_and_motion": "S 70%, Ca 25%; bends GeS₄ groups"}, {"frequency_cm-1": 211, "symmetry": "Ag", "allowed_in": "Raman", "gruneisen_parameter": null, "slope_cm-1_per_GPa": null, "kinetic_energy_and_motion": "S 61%, Ca 38%"}, {"frequency_cm-1": 238, "symmetry": "Bu", "allowed_in": "infrared", "gruneisen_parameter": null, "slope_cm-1_per_GPa": null, "kinetic_energy_and_motion": "S 69%, Ca 19%; bends GeS₄ groups"}, {"frequency_cm-1": 246, "symmetry": "Ag", "allowed_in": "Raman", "gruneisen_parameter": null, "slope_cm-1_per_GPa": null, "kinetic_energy_and_motion": "S 83%; bends GeS₄ groups"}, {"frequency_cm-1": 257, "symmetry": "Ag", "allowed_in": "Raman", "gruneisen_parameter": null, "slope_cm-1_per_GPa": null, "kinetic_energy_and_motion": "S 75%; bends GeS₄ groups"}, {"frequency_cm-1": 266, "symmetry": "Bu", "allowed_in": "infrared", "gruneisen_parameter": null, "slope_cm-1_per_GPa": null, "kinetic_energy_and_motion": "S 73%, Ca 18%; bends GeS₄ groups"}, {"frequency_cm-1": 379, "symmetry": "Bu", "allowed_in": "infrared", "gruneisen_parameter": null, "slope_cm-1_per_GPa": null, "kinetic_energy_and_motion": "S 86%; stretches Ge–S"}, {"frequency_cm-1": 385, "symmetry": "Ag", "allowed_in": "Raman", "gruneisen_parameter": null, "slope_cm-1_per_GPa": null, "kinetic_energy_and_motion": "S 92%; stretches Ge–S"}, {"frequency_cm-1": 387, "symmetry": "Au", "allowed_in": "infrared", "gruneisen_parameter": null, "slope_cm-1_per_GPa": null, "kinetic_energy_and_motion": "S 67%, Ge 33%; stretches Ge–S antisymmetrically"}, {"frequency_cm-1": 390, "symmetry": "Bg", "allowed_in": "Raman", "gruneisen_parameter": null, "slope_cm-1_per_GPa": null, "kinetic_energy_and_motion": "S 66%, Ge 34%; stretches Ge–S antisymmetrically"}, {"frequency_cm-1": 401, "symmetry": "Ag", "allowed_in": "Raman", "gruneisen_parameter": null, "slope_cm-1_per_GPa": null, "kinetic_energy_and_motion": "S 76%, Ge 24%; stretches Ge–S antisymmetrically"}, {"frequency_cm-1": 405, "symmetry": "Bu", "allowed_in": "infrared", "gruneisen_parameter": null, "slope_cm-1_per_GPa": null, "kinetic_energy_and_motion": "S 79%, Ge 20%; stretches Ge–S"}, {"frequency_cm-1": 420, "symmetry": "Ag", "allowed_in": "Raman", "gruneisen_parameter": null, "slope_cm-1_per_GPa": null, "kinetic_energy_and_motion": "S 66%, Ge 33%; stretches Ge–S antisymmetrically"}, {"frequency_cm-1": 431, "symmetry": "Bu", "allowed_in": "infrared", "gruneisen_parameter": null, "slope_cm-1_per_GPa": null, "kinetic_energy_and_motion": "S 69%, Ge 30%; stretches Ge–S antisymmetrically"}], "bulk_modulus_GPa": 39, "percent_change_of_axes_for_1_percent_of_volume": {"a": 0.36, "b": 0.4, "c": 0.22}}, "ground_state": {"method": "r²SCAN+rVV10", "program": "dft", "energy_above_hull_meV_per_atom": 11, "magnetic_order": "none"}, "notes_on_the_results": {"notes": ["An imaginary frequency means that in r²SCAN+rVV10 the crystal would distort along that vibration. Moving the atoms along the vibration at 66i cm⁻¹ would lower the space group to P2_1.", "No shift counts as a value, since the structure is unstable as calculated.", "Its harmonic spectrum, by frozen waves, has a mode of 66i cm⁻¹ at Γ, so the crystal may distort at 0 K, and all of this is for the undistorted structure."]}, "run_times": {"this_property": ["r²SCAN+rVV10 relaxation in a fixed cell, 7 runs (14 atoms, 120 k-points): from 13 s (3 steps) to 24 s (4 steps) on 16 vCPUs (AMD EPYC), summing to 2.1 min.", "r²SCAN+rVV10 finite-difference Γ-point phonons with their ground state, 3 runs (14 atoms, 48 k-points): 97 s to 3.0 min each on 16 vCPUs (Intel Xeon), summing to 6.6 min.", "Together these used 2.3 vCPU-hours."]}}